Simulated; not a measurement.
{"formula": "Y3CuSnS7", "space_group": "P6_3", "property": "second-order optical susceptibility", "method": {"name": "r²SCAN perturbation theory to third order, for the electrons at low frequency with the ions held", "program": "The DFT code, with our own scripts for the figures over directions", "known_error": "In our tests on 17 crystals with gaps over 1.5 eV in r²SCAN, a main entry was typically 15% from the one measured with infrared light and at worst 3 times it, in NaNO₂, and small entries were far rougher."}, "notes": ["The response has local fields but no excitons, and keeps r²SCAN's own gap, which is about 2.0 eV on its k-mesh, though a mesh can miss the band edges.", "d is half of χ⁽²⁾, in Voigt's notation with x along a and z along c. Symmetry, and Kleinman's at low frequency, gives the entries that aren't listed, and all change sign in the inverted crystal.", "A powder's d is Kurtz and Perry's root mean square over orientations, which ignores phase matching. The largest d is a size, without its sign.", "Copper's filled 3d levels lie too high in r²SCAN, which often makes the gap far too narrow, so the electrons' response may be several times too large.", "Where a cation has a lone pair, as Pb, Bi and Sn can, r²SCAN can greatly overstate the polar distortion, as it did in PbTiO₃ and Sn₂P₂S₆.", "The values leave out spin–orbit coupling.", "The remaining notes are on the crystal's structure and ground state.", "r²SCAN puts Cu's and Ag's filled d levels too high, so such a compound's gap is typically 0.6 to 1.1 eV too narrow, and can close."], "values": {"powder_d_pm_per_V": 4.11, "largest_d_with_pump_and_harmonic_polarised_alike_pm_per_V": 5.23, "light_polarised_for_that_d": "at θ = 28° from z, at any φ", "d_pm_per_V": {"d33": 5.08, "d31": 2.97}, "refractive_indices_for_light_polarised": {"across c": 2.664, "along c": 2.648}, "miller_ratio_pm_per_V": 0.018}, "structure": {"cell": {"a": 9.736, "c": 6.259}, "sites": [["Y", "6c", 0.1526, 0.3602, 0], ["Cu", "2a", 0, 0, 0.3847], ["Sn", "2b", "1/3", "2/3", 0.5648], ["S", "2b", "1/3", "2/3", 0.184], ["S", "6c", 0.0831, 0.5612, 0.7449], ["S", "6c", 0.1161, 0.2607, 0.4173]], "relaxed_in": "r²SCAN", "starting_structure": "a calculated one from the Materials Project"}, "ground_state": {"method": "r²SCAN", "program": "dft", "energy_above_hull_meV_per_atom": 15, "magnetic_order": "none"}, "notes_on_the_results": {"notes": ["Miller's ratio is the powder's d over the cube of the mean linear susceptibility. The run bounds its own numerical error at 0.04 pm/V in an entry of d."]}, "run_times": {"this_property": ["r²SCAN DFPT Raman tensors and χ⁽²⁾ with their ground state (24 atoms, 36 k-points, further k-points of its own for the field's response): 3.9 min on 16 vCPUs (AMD EPYC)."]}}